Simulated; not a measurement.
{"material": "amorphous Al₂Sr₂O₅ on monolayer WS₂", "family": "amorphous insulators on monolayer channels", "design": {"channel": "WS2", "host": "Sr", "guest": "Al", "share": 0.5, "nitrogen": 0}, "what": "one periodic stack of amorphous Al₂Sr₂O₅ and monolayer WS₂, with two interfaces", "formula": "Al28Sr28W12H8O74S24", "method": "A stack is periodic, with one perfect trigonal prismatic sheet of 12 formula units between the two faces of a film of the insulator. The film was melted and quenched alone by the learned potential PET-MAD, with every mass set to 25 u, and four hydrogens on each face, which extra anions balance (two H₂O in an oxide). Restraints kept it within 21 Å, the anions apart, and each hydrogen on an anion near its face. That potential, with D3's dispersion, laid the sheet on the film and set the stack's height. Then r²SCAN+rVV10 relaxed its atoms for up to about eight steps at Γ, and r²SCAN at one other k-point lined up the sheet and the film's middle by the potentials at their atoms. The insulator's edges are medians over 6 cells of the glass alone, which PET-MAD quenched and r²SCAN relaxed. They are from PBE0 with 1/ε∞ of exact exchange, in one snapshot of PET-MAD's zero-point and 300 K vibrations. The sheet is cut from the 2H crystal, as r²SCAN+rVV10 relaxes that. Its edges are the free sheet's in HSE06, each moved as spin–orbit coupling moves r²SCAN's. The code is our DFT code, but for the crystal, the spin–orbit shifts and the glass's ε∞, which are VASP's.", "check_against_measurements": {"summary": "This method failed its check, against 20 barriers for holes by photoemission on MoS₂ and WS₂ of one or more layers. A change of insulator was 1.31 eV off (root mean square), where 0.5 was allowed and predicting no change gives 1.28. The values were 1.0 eV off, and the worst, one each of TiO₂ and ZnO, 2.5 eV. Three changes of channel on silica were 0.95 eV off, against 0.57. Six conduction edges by internal photoemission were from 0.4 eV too low to 1.4 eV too high. These figures are from before hydrogen was tethered to the anions in the melt. The channel's gap, which the barrier for electrons subtracts, is unchecked, as are the density, the permittivity and the bonds.", "properties": {}}, "caveats": ["The barriers rest on the dipoles of the film's faces, which the potential and the assumed amount of hydrogen set, and the standard errors leave that out. The potential feels no long-range field, and nothing keeps a film unpolarised. So a stack's barriers are for the film's middle, between faces whose own can differ by 2 eV. An insulator that is grown on a sheet may meet it quite differently, and its screening of the sheet's gap isn't included.", "A stack has a gap if r²SCAN gives it over 0.3 eV at its one k-point. The others are averaged in, and the mean is unsound if they are the majority.", "By our own rule, a cell is partly crystallised if its cations' strongest Bragg peak is over half a perfect crystal's. Glassy ones have 0.15 to 0.4 of it, and some lie between.", "The hybrid's gaps of these glasses can miss those of real films by about 2 eV either way. Silica's is 9.9 eV against a measured 8.9 (Afanas'ev and Stesmans, 2000).", "The quick quench leaves defects in some films, such as molecules of water, or silicon with under four anions."], "against_photoemission": "This very pair wasn't compared. In the check's Al₂O₃ on monolayer WS₂, the barrier for holes is 0.32 eV above one group's measured value. This design may miss by another amount.", "this_stack": {"electron_barrier_ev": 3.371, "hole_barrier_ev": 0.681, "r2scan_gap_at_one_k_point_ev": 1.036}, "mean_of_all_stacks": {"electron_barrier_ev": 3.237, "hole_barrier_ev": 0.817, "percent_with_a_gap": 100.0}, "partly_crystallised": false, "strongest_bragg_peak_of_the_cations": 0.175, "closest_pair_across_without_hydrogen": {"atoms": "S–Al", "angstrom": 2.57}, "hydrogens_on_no_anion": 0, "oxygens_with_two_or_more_hydrogens": 0, "quench_ps": 14.7, "structure_from_learned_potential": {"lattice_angstrom": [[10.97, 0.0, 0.0], [-5.485, 9.5, 0.0], [0.0, 0.0, 26.866]], "sites_fractional": [["W", 0.2165, 0.6586, 0.055], ["S", 0.885, 0.3271, 0.9978], ["S", 0.885, 0.3261, 0.1139], ["W", 0.3835, 0.9938, 0.0563], ["S", 0.0506, 0.6596, 0.9973], ["S", 0.0513, 0.6602, 0.1138], ["W", 0.2169, 0.1586, 0.0561], ["S", 0.8853, 0.8266, 0.997], ["S", 0.884, 0.8273, 0.1133], ["W", 0.3842, 0.4932, 0.0549], ["S", 0.0527, 0.1604, 0.9973], ["S", 0.0504, 0.1598, 0.1139], ["W", 0.5509, 0.8266, 0.0544], ["S", 0.2179, 0.4924, 0.9968], ["S", 0.2185, 0.4938, 0.1136], ["W", 0.5522, 0.3266, 0.0569], ["S", 0.2177, 0.9934, 0.9979], ["S", 0.216, 0.9925, 0.1144], ["W", 0.718, 0.6607, 0.0551], ["S", 0.3855, 0.3244, 0.999], ["S", 0.3843, 0.3274, 0.1133], ["W", 0.8853, 0.9936, 0.0551], ["S", 0.5504, 0.6588, 0.9966], ["S", 0.5503, 0.6611, 0.1124], ["W", 0.7189, 0.1597, 0.0557], ["S", 0.3836, 0.8281, 0.9971], ["S", 0.3834, 0.8261, 0.1124], ["W", 0.8848, 0.4934, 0.056], ["S", 0.5501, 0.1597, 0.9983], ["S", 0.5543, 0.1596, 0.1143], ["W", 0.0508, 0.8261, 0.0555], ["S", 0.7167, 0.4915, 0.9979], ["S", 0.7189, 0.4959, 0.1142], ["W", 0.0517, 0.3265, 0.0555], ["S", 0.7182, 0.9928, 0.9973], ["S", 0.7182, 0.9918, 0.1128], ["Al", 0.6068, 0.1973, 0.5009], ["Al", 0.3722, 0.161, 0.5669], ["O", 0.463, 0.8898, 0.6198], ["O", 0.0517, 0.7514, 0.5196], ["O", 0.0431, 0.6533, 0.3251], ["O", 0.8816, 0.0076, 0.234], ["Sr", 0.0498, 0.9937, 0.54], ["O", 0.7309, 0.8491, 0.8244], ["Al", 0.1123, 0.6383, 0.707], ["Al", 0.1698, 0.3625, 0.3908], ["Sr", 0.3249, 0.9427, 0.6849], ["O", 0.6199, 0.0206, 0.218], ["O", 0.2767, 0.2903, 0.3743], ["Al", 0.5942, 0.441, 0.5558], ["O", 0.4772, 0.3208, 0.5983], ["O", 0.3348, 0.7852, 0.8513], ["O", 0.4009, 0.6285, 0.7785], ["Sr", 0.8199, 0.4142, 0.8845], ["O", 0.0037, 0.2185, 0.4069], ["O", 0.2588, 0.4855, 0.439], ["Sr", 0.5955, 0.3362, 0.6778], ["O", 0.9316, 0.9296, 0.4571], ["O", 0.7972, 0.7371, 0.7107], ["Sr", 0.8045, 0.666, 0.4919], ["O", 0.9801, 0.3924, 0.8298], ["O", 0.7537, 0.5636, 0.5822], ["O", 0.1004, 0.3102, 0.7526], ["O", 0.7228, 0.5708, 0.3353], ["O", 0.4677, 0.7234, 0.3783], ["Sr", 0.3436, 0.8524, 0.5264], ["Sr", 0.4613, 0.7674, 0.2146], ["O", 0.5498, 0.2737, 0.3838], ["O", 0.7585, 0.1847, 0.6037], ["O", 0.3557, 0.2908, 0.809], ["Al", 0.8381, 0.327, 0.2721], ["Sr", 0.1011, 0.8366, 0.4242], ["Sr", 0.9444, 0.1841, 0.6711], ["Al", 0.3724, 0.2312, 0.2514], ["O", 0.4831, 0.0993, 0.547], ["Sr", 0.7373, 0.974, 0.4896], ["Sr", 0.3501, 0.4421, 0.7154], ["Sr", 0.8777, 0.1088, 0.8426], ["Sr", 0.1945, 0.8764, 0.2761], ["Sr", 0.777, 0.2099, 0.3913], ["O", 0.291, 0.0613, 0.8749], ["O", 0.1717, 0.4545, 0.3362], ["Al", 0.6268, 0.1102, 0.7505], ["O", 0.5793, 0.4598, 0.7464], ["O", 0.2774, 0.6986, 0.2692], ["O", 0.0524, 0.7482, 0.6794], ["O", 0.7236, 0.1525, 0.8961], ["O", 0.0124, 0.4249, 0.5558], ["O", 0.1847, 0.2749, 0.6402], ["Al", 0.3688, 0.7661, 0.7896], ["Al", 0.2809, 0.213, 0.8684], ["Sr", 0.9951, 0.6108, 0.5991], ["O", 0.5442, 0.6032, 0.2281], ["Al", 0.3637, 0.6768, 0.4321], ["O", 0.5501, 0.0213, 0.3531], ["O", 0.1114, 0.1848, 0.8591], ["Sr", 0.0387, 0.5198, 0.4736], ["Sr", 0.7746, 0.6539, 0.7995], ["O", 0.037, 0.0016, 0.3611], ["O", 0.6948, 0.7878, 0.5427], ["O", 0.3673, 0.644, 0.5668], ["Al", 0.9668, 0.3517, 0.7663], ["O", 0.4141, 0.1168, 0.2208], ["Al", 0.2152, 0.1184, 0.3523], ["O", 0.794, 0.3891, 0.3277], ["Al", 0.9346, 0.0271, 0.4038], ["Al", 0.9775, 0.8358, 0.7115], ["Sr", 0.4541, 0.5669, 0.3151], ["O", 0.0248, 0.8646, 0.7746], ["O", 0.8098, 0.1792, 0.7589], ["O", 0.3728, 0.378, 0.9016], ["Sr", 0.7215, 0.7504, 0.6292], ["Sr", 0.7488, 0.5728, 0.2361], ["O", 0.5131, 0.3612, 0.2847], ["Sr", 0.2346, 0.4531, 0.8396], ["Sr", 0.1495, 0.1189, 0.7689], ["O", 0.9741, 0.4697, 0.7204], ["O", 0.2783, 0.1867, 0.5182], ["O", 0.9204, 0.6705, 0.8808], ["O", 0.2996, 0.3279, 0.2218], ["O", 0.6249, 0.3659, 0.5016], ["O", 0.0408, 0.0054, 0.6826], ["O", 0.3327, 0.1744, 0.7004], ["O", 0.779, 0.2224, 0.4966], ["Sr", 0.0704, 0.2326, 0.271], ["O", 0.4905, 0.7606, 0.4796], ["O", 0.2278, 0.1224, 0.2877], ["O", 0.2159, 0.646, 0.6545], ["O", 0.9565, 0.1439, 0.5473], ["O", 0.2919, 0.0237, 0.3762], ["O", 0.6266, 0.8532, 0.2946], ["Al", 0.5962, 0.8893, 0.3565], ["O", 0.2388, 0.0401, 0.6069], ["Al", 0.8778, 0.2475, 0.5536], ["O", 0.5179, 0.9347, 0.7717], ["Sr", 0.2171, 0.3725, 0.5608], ["Al", 0.6324, 0.0337, 0.6371], ["O", 0.5854, 0.1112, 0.687], ["O", 0.728, 0.9621, 0.6631], ["O", 0.5645, 0.2025, 0.7847], ["Al", 0.3841, 0.703, 0.6296], ["O", 0.504, 0.5129, 0.5212], ["O", 0.7183, 0.3179, 0.227], ["O", 0.4852, 0.6486, 0.6618], ["Al", 0.5831, 0.1541, 0.2089], ["Al", 0.6234, 0.3825, 0.3336], ["O", 0.9016, 0.5857, 0.4185], ["O", 0.823, 0.1693, 0.2932], ["O", 0.9715, 0.7928, 0.2298], ["O", 0.5241, 0.0804, 0.4507], ["Al", 0.8795, 0.5704, 0.3549], ["Sr", 0.4875, 0.0372, 0.8598], ["O", 0.2262, 0.7483, 0.7537], ["Al", 0.4676, 0.0865, 0.3907], ["Al", 0.5151, 0.6757, 0.5303], ["Al", 0.13, 0.5639, 0.2982], ["O", 0.7539, 0.9733, 0.3932], ["Al", 0.2042, 0.1317, 0.655], ["Al", 0.7356, 0.0081, 0.2617], ["O", 0.2433, 0.7326, 0.4441], ["O", 0.638, 0.4324, 0.8483], ["Sr", 0.1391, 0.8226, 0.8419], ["Al", 0.533, 0.3438, 0.7969], ["Sr", 0.4185, 0.3386, 0.4528], ["O", 0.012, 0.4338, 0.2565], ["Sr", 0.6263, 0.802, 0.7347], ["H", 0.2969, 0.331, 0.1859], ["H", 0.8992, 0.929, 0.2348], ["H", 0.4725, 0.5116, 0.2162], ["H", 0.9903, 0.8248, 0.1958], ["H", 0.8809, 0.7051, 0.9055], ["H", 0.4714, 0.4188, 0.8916], ["H", 0.6399, 0.8072, 0.8402], ["H", 0.7215, 0.1191, 0.9293]]}, "structure_after_r2scan": {"lattice_angstrom": [[10.97, 0.0, 0.0], [-5.485, 9.5, 0.0], [0.0, 0.0, 26.866]], "sites_fractional": [["W", 0.2933, 0.6913, 0.0518], ["S", 0.9598, 0.3584, 0.9943], ["S", 0.9623, 0.3594, 0.1116], ["W", 0.4576, 0.0248, 0.0537], ["S", 0.1269, 0.6911, 0.9932], ["S", 0.1285, 0.6937, 0.1106], ["W", 0.2951, 0.1917, 0.0526], ["S", 0.961, 0.8592, 0.9928], ["S", 0.962, 0.8602, 0.1094], ["W", 0.4608, 0.5255, 0.0523], ["S", 0.1293, 0.193, 0.9937], ["S", 0.1264, 0.1915, 0.1102], ["W", 0.6285, 0.8595, 0.0521], ["S", 0.2948, 0.5251, 0.9934], ["S", 0.2944, 0.5262, 0.1108], ["W", 0.627, 0.3602, 0.0549], ["S", 0.2962, 0.0271, 0.9937], ["S", 0.2898, 0.0232, 0.1114], ["W", 0.7945, 0.6929, 0.052], ["S", 0.4635, 0.3592, 0.9948], ["S", 0.4597, 0.36, 0.112], ["W", 0.9608, 0.0257, 0.0516], ["S", 0.6273, 0.6922, 0.9935], ["S", 0.6283, 0.6929, 0.1106], ["W", 0.7951, 0.1919, 0.0536], ["S", 0.4609, 0.8606, 0.9939], ["S", 0.4597, 0.857, 0.11], ["W", 0.9613, 0.5257, 0.053], ["S", 0.6264, 0.1943, 0.9968], ["S", 0.6262, 0.1905, 0.1121], ["W", 0.1286, 0.8599, 0.0513], ["S", 0.7924, 0.5231, 0.9953], ["S", 0.7963, 0.5292, 0.1119], ["W", 0.1281, 0.3597, 0.0522], ["S", 0.7942, 0.0267, 0.9937], ["S", 0.7953, 0.0242, 0.111], ["Al", 0.5914, 0.1911, 0.5037], ["Al", 0.3556, 0.1544, 0.5695], ["O", 0.4417, 0.8845, 0.62], ["O", 0.0355, 0.7406, 0.5189], ["O", 0.0231, 0.6464, 0.3287], ["O", 0.8829, 0.0106, 0.2349], ["Sr", 0.0363, 0.9862, 0.538], ["O", 0.6908, 0.8286, 0.8259], ["Al", 0.0911, 0.6312, 0.7089], ["Al", 0.1647, 0.3658, 0.3913], ["Sr", 0.3048, 0.9342, 0.6854], ["O", 0.6249, 0.024, 0.2143], ["O", 0.2709, 0.2947, 0.3706], ["Al", 0.576, 0.4346, 0.5585], ["O", 0.4586, 0.3146, 0.6011], ["O", 0.3128, 0.7929, 0.8524], ["O", 0.369, 0.6237, 0.7797], ["Sr", 0.7818, 0.3854, 0.8784], ["O", 0.9966, 0.2244, 0.4064], ["O", 0.2576, 0.4841, 0.4399], ["Sr", 0.5614, 0.3313, 0.6844], ["O", 0.9278, 0.9307, 0.4524], ["O", 0.7668, 0.7175, 0.713], ["Sr", 0.7862, 0.6511, 0.4934], ["O", 0.9561, 0.3785, 0.8296], ["O", 0.7374, 0.5588, 0.5832], ["O", 0.0869, 0.3063, 0.7551], ["O", 0.7013, 0.5598, 0.338], ["O", 0.4625, 0.7248, 0.3785], ["Sr", 0.3298, 0.8488, 0.5259], ["Sr", 0.4455, 0.7736, 0.2222], ["O", 0.5307, 0.2658, 0.3842], ["O", 0.7429, 0.1728, 0.6027], ["O", 0.331, 0.2045, 0.8203], ["Al", 0.8345, 0.3278, 0.2734], ["Sr", 0.0837, 0.822, 0.4254], ["Sr", 0.9201, 0.1717, 0.6701], ["Al", 0.3686, 0.2235, 0.2478], ["O", 0.4679, 0.0938, 0.55], ["Sr", 0.7281, 0.9673, 0.4886], ["Sr", 0.3157, 0.4447, 0.7109], ["Sr", 0.8406, 0.0844, 0.84], ["Sr", 0.1525, 0.8605, 0.2781], ["Sr", 0.7622, 0.2102, 0.3953], ["O", 0.2312, 0.023, 0.8976], ["O", 0.1736, 0.4657, 0.3384], ["Al", 0.6125, 0.1071, 0.749], ["O", 0.5197, 0.4424, 0.7539], ["O", 0.2549, 0.7108, 0.271], ["O", 0.0265, 0.7362, 0.681], ["O", 0.6789, 0.1248, 0.8917], ["O", 0.9969, 0.4158, 0.5572], ["O", 0.1612, 0.2627, 0.6408], ["Al", 0.3427, 0.7649, 0.7911], ["Al", 0.2325, 0.1733, 0.8763], ["Sr", 0.9744, 0.5994, 0.6005], ["O", 0.5107, 0.5942, 0.2302], ["Al", 0.3561, 0.6753, 0.432], ["O", 0.535, 0.0188, 0.3548], ["O", 0.0769, 0.1635, 0.8571], ["Sr", 0.0303, 0.5146, 0.4755], ["Sr", 0.7361, 0.639, 0.8019], ["O", 0.0275, 0.0226, 0.3526], ["O", 0.6812, 0.7804, 0.5423], ["O", 0.3493, 0.6401, 0.5661], ["Al", 0.9464, 0.3394, 0.766], ["O", 0.4234, 0.1294, 0.2108], ["Al", 0.2109, 0.1196, 0.3515], ["O", 0.7783, 0.3817, 0.3282], ["Al", 0.9272, 0.0323, 0.4009], ["Al", 0.9486, 0.8205, 0.714], ["Sr", 0.4503, 0.5567, 0.3213], ["O", 0.9917, 0.8541, 0.7775], ["O", 0.794, 0.1647, 0.7567], ["O", 0.3245, 0.3477, 0.9037], ["Sr", 0.7127, 0.7521, 0.6295], ["Sr", 0.7172, 0.5605, 0.2366], ["O", 0.5062, 0.3546, 0.2821], ["Sr", 0.2026, 0.436, 0.8386], ["Sr", 0.1259, 0.1084, 0.7685], ["O", 0.9558, 0.4599, 0.7211], ["O", 0.2653, 0.1811, 0.5197], ["O", 0.8849, 0.6427, 0.8827], ["O", 0.2873, 0.3141, 0.2195], ["O", 0.6087, 0.3595, 0.5044], ["O", 0.0121, 0.9892, 0.683], ["O", 0.3047, 0.1593, 0.7022], ["O", 0.7632, 0.2151, 0.4969], ["Sr", 0.0649, 0.2275, 0.2789], ["O", 0.4798, 0.759, 0.4801], ["O", 0.2342, 0.113, 0.2872], ["O", 0.2018, 0.6395, 0.6581], ["O", 0.9424, 0.1359, 0.5457], ["O", 0.2722, 0.0206, 0.3819], ["O", 0.6186, 0.8573, 0.2939], ["Al", 0.5873, 0.8917, 0.3562], ["O", 0.2177, 0.0311, 0.6078], ["Al", 0.8629, 0.2386, 0.5534], ["O", 0.4909, 0.9338, 0.7703], ["Sr", 0.2025, 0.3645, 0.5612], ["Al", 0.6113, 0.0287, 0.6369], ["O", 0.5673, 0.1112, 0.6861], ["O", 0.7025, 0.9534, 0.6644], ["O", 0.578, 0.2219, 0.7832], ["Al", 0.3667, 0.6991, 0.6289], ["O", 0.4863, 0.5058, 0.523], ["O", 0.7226, 0.3242, 0.226], ["O", 0.4702, 0.6446, 0.6596], ["Al", 0.5921, 0.1606, 0.207], ["Al", 0.6068, 0.3709, 0.3337], ["O", 0.8808, 0.5679, 0.421], ["O", 0.8151, 0.1678, 0.2934], ["O", 0.9375, 0.7787, 0.2284], ["O", 0.5066, 0.0764, 0.4532], ["Al", 0.8585, 0.5589, 0.3575], ["Sr", 0.4427, 0.0442, 0.855], ["O", 0.1979, 0.7448, 0.7562], ["Al", 0.4498, 0.0791, 0.3931], ["Al", 0.4998, 0.6704, 0.5308], ["Al", 0.121, 0.5668, 0.3015], ["O", 0.7457, 0.9774, 0.3922], ["Al", 0.1775, 0.1174, 0.656], ["Al", 0.7342, 0.0094, 0.2606], ["O", 0.2317, 0.7262, 0.443], ["O", 0.5984, 0.4198, 0.8536], ["Sr", 0.1016, 0.8051, 0.8455], ["Al", 0.5024, 0.3266, 0.8013], ["Sr", 0.4039, 0.3312, 0.4543], ["O", 0.0094, 0.4326, 0.2604], ["Sr", 0.5972, 0.7907, 0.7344], ["H", 0.2565, 0.295, 0.1856], ["H", 0.8946, 0.9282, 0.2351], ["H", 0.4358, 0.5032, 0.2186], ["H", 0.9593, 0.8109, 0.1944], ["H", 0.8261, 0.6628, 0.9037], ["H", 0.4239, 0.3884, 0.8948], ["H", 0.5982, 0.7918, 0.8402], ["H", 0.6644, 0.0716, 0.9217]]}, "definitions": "The barrier for holes is the channel's valence edge less the insulator's, and that for electrons is the insulator's conduction edge less the channel's. By our own rule, the glass's valence edge passes over one filled level for every 20 anions, which in oxides usually puts it 0.2 to 0.7 eV under the highest, and with nitrogen can put it further. Its conduction edge passes over up to as many empty levels that are spread over fewer than ten atoms.", "run_times": ["r²SCAN and HSE06 on the channel in our DFT code, 2 runs (3 to 12 atoms): 22 to 28 s each on 16 vCPUs (AMD EPYC, Intel Xeon).", "melt, quench and vibrations of the glass with PET-MAD, 6 runs (108 atoms): 1,453 to 2,055 s each on 4 vCPUs (AMD EPYC).", "r²SCAN relaxation of the glass in our DFT code, 6 runs (108 atoms): 130 to 742 s each on 16 vCPUs (AMD EPYC).", "levels of the glass in our DFT code, once with HSE06 and twice with dielectric-dependent PBE0, 6 runs (108 atoms): 203 to 327 s each on 16 vCPUs (AMD EPYC).", "melt and quench of the film with PET-MAD, 16 runs (138 atoms): 808 to 5,448 s each on 4 vCPUs (AMD EPYC, Intel Xeon).", "relaxation of the sheet on the film with PET-MAD and D3, 16 runs (174 atoms): 375 to 2,332 s each on 4 vCPUs (AMD EPYC).", "r²SCAN+rVV10 relaxation of the stack in our DFT code, 16 runs (174 atoms): 80 to 173 s each on 16 vCPUs (AMD EPYC)."]}